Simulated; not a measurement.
{"formula": "ScSe", "space_group": "Fm-3m", "property": "dilute substitutional solute", "of": {"solute": "Rh"}, "method": {"name": "r²SCAN supercell, relaxed in a fixed cell and corrected for its strain", "program": "dft", "known_error": "In pure non-magnetic metals, plain r²SCAN missed 22 measured heats of solution by 0.13 eV on average and up to 0.5, 32 changes of volume by 0.6 Å³ and up to 3.8, with transition metals' the worst, and 18 bindings with a vacancy by 0.07 eV and up to 0.2, and all three heats at saturation were 0.3 to 0.7 eV too high; no compound was checked."}, "notes": ["One atom of Rh took the place of one of Se or Sc in a supercell of 54 atoms that repeats every 11.6 Å, and the atoms were relaxed in the fixed cell. Each of two unlike sites was calculated.", "The remaining notes are on the crystal's structure and ground state.", "A real form can lie above another if it is made at high pressure or temperature. DFT can also misrank two forms, as r²SCAN puts rutile above anatase, and hcp Co above bcc."], "caution": "The crystal's structure or ground state is in some doubt; see the notes after the results.", "values": {"replaces": "Se", "heat_of_solution_from_its_element_eV": -1.98, "chemical_potential_of_the_replaced_atom_for_that_heat_from_its_element_eV": -3.57, "heat_of_solution_at_saturation_eV": 0.14, "change_of_volume_Å3_per_solute_atom": 4.8, "strongest_binding_with_a_neighbouring_vacancy_that_is_not_rare_at_that_chemical_potential_eV": -1.11, "that_vacancy_is_of": "Sc"}, "structure": {"cell": {"a": 5.46}, "sites": [["Sc", "4a", 0, 0, 0], ["Se", "4b", 0.5, 0.5, 0.5]], "relaxed_in": "r²SCAN", "starting_structure": "a measured one from the Crystallography Open Database"}, "ground_state": {"method": "r²SCAN", "program": "dft", "energy_above_hull_meV_per_atom": 33, "magnetic_order": "none"}, "notes_on_the_results": {"notes": ["Its heat of solution on Se is −1.98 eV, counted from fcc Rh (space group Fm-3m), so dissolving it gives off heat. That is for the growth of the host that favours the solute most, with a chemical potential, counted from the element at 0 K, of −3.57 eV for Se, in equilibrium with solid Sc₃Se₂ from Alexandria. The heat would be 1.15 eV on Sc, in the growth that favours each. So those differences needn't be site preferences. The Rh prefers the site of Se to that of Sc by 3.37 eV where the host is grown poorest in Se, and the site of Se to that of Sc by 2.89 eV where it is poorest in Sc. At saturation the heat on Se is 0.14 eV, with chemical potentials, counted from the elements at 0 K, of −1.88 eV for Rh and −3.33 eV for Se, in equilibrium with solid ScRh from the Materials Project. The higher the heat at saturation, the less dissolves.", "With the Rh on Se, relaxing moves the nearest atoms: 6 Sc by 0.18 Å inwards. The Rh stays on the site, and as nearest neighbours has 6 Sc at 2.55 Å. By the cell's stress and the host's bulk modulus, each atom of Rh would swell the crystal by 4.8 Å³, or 24% of a mean atom's volume. The Rh has next to no moment.", "On Sc the Rh would change the volume by +11.1 Å³, ends 1.56 Å off the site, and has 3 Se at 2.45 Å and 3 Sc at 2.64 Å.", "Its binding energy with a vacancy of Sc at 2.73 Å is −1.11 eV, so they repel. There the Rh, which is on Se, moves 0.09 Å towards the empty site. With other neighbours it is 0.00 eV for Se at 3.86 Å. Each is counted from the solute and the vacancy in cells of their own, with every cell corrected for its strain. A lone vacancy takes 0.17 eV on Sc and 0.51 eV on Se, in the growth for which the heat of solution is given. A kind that takes over 0.3 eV more than the cheapest is rare, and its binding doesn't count.", "No site between the atoms was calculated. Each cell was relaxed again after the Rh, or a lone vacancy's neighbour, had been pushed 0.3 Å off its place, so that no symmetry could hold it. That lowered the cell's energy by 1.42 eV for the lone Rh on Sc, and the results above are for that form. A lower form may still have been missed. Zero-point motion and the entropy of vibrations are left out.", "The remaining notes are on the crystal's structure and ground state.", "The crystal lies 33 meV per atom above another structure of this formula, one built by analogy with a form of ScTe, in space group P6_3/mmc."]}, "run_times": {"this_property": ["Choice of a supercell: 4 s on 16 vCPUs (AMD EPYC).", "r²SCAN single point (2 atoms, 15×15×15 k-mesh): 7 s on 4 vCPUs (AMD EPYC).", "r²SCAN single point, 2 runs (2 atoms, 15×15×15 k-mesh): 6 to 7 s each on 4 vCPUs (AMD EPYC).", "r²SCAN single point, 17 runs: from 14 s (53 atoms, 16 k-points, spin-polarised) to 4.0 min (54 atoms, 5×5×5 k-mesh) on 16 vCPUs (AMD EPYC), summing to 17 min.", "r²SCAN relaxation in a fixed cell, 19 runs (16 k-points): from 14 s (54 atoms, 5 steps) to 2.6 min (54 atoms, 10 steps) on 16 vCPUs (AMD EPYC), summing to 14 min.", "Together these used 8.4 vCPU-hours.", "Its runs, timed or not, include those on the perfect crystal, but not any shared ones behind its elements' energies and its competing phases."]}}